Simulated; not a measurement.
{"formula": "RbAg2HfCl8", "space_group": "P-1", "property": "relaxed structure and formation energy", "method": {"name": "r²SCAN+rVV10", "program": "dft", "known_error": "On compounds with a large volume per atom in our tests, it missed measured formation enthalpies by 0.06 eV per atom and volumes by 1.7% on average. Its competing phases and elements may have used any of our builds. Put on one zero, their energies agreed within 0.13 meV per atom in nine of ten, but about one magnetic run in fifty ended in another state."}, "notes": ["DFT took every step of the relaxation. No distortion of lower symmetry was looked for, except any that an order of spins or orbitals brings, so the crystal may be unstable against one.", "The values with spin–orbit coupling rest on a further run, with no atom moved. All the others leave it out.", "The hull is built from a list of measured and predicted phases of these elements, in the same method. Most of those were relaxed by a learned potential and then loosely by DFT, which in a few left the potential's cell as it was.", "In our tests the cohesive energies of 22 transition metals missed by 0.4 eV per atom on average, and a compound carries its elements' errors in proportion.", "The states at the Fermi level are averaged over about 0.1 eV.", "A label such as Cl1 counts that element's sites, in the structure's order.", "The formation energy is relative to bcc Rb, fcc Ag, hcp Hf and Cl₂ molecules.", "Our list of phases has no other structure of this formula, so none was compared."], "caution": "Some of these results are doubtful; see the notes after them.", "values": {"formation_energy_eV_per_atom": -1.55, "energy_above_hull_meV_per_atom": 54, "cohesive_energy_eV_per_atom": 3.58, "band_gap_eV": 0.0, "states_at_fermi_level_per_eV_per_atom": 0.16, "unenhanced_sommerfeld_coefficient_mJ_per_K2_per_mol_of_atoms": 0.37, "density_g_per_cm3": 3.93, "volume_Å3_per_atom": 26.88, "magnetic_order": "none", "formation_energy_with_spin_orbit_eV_per_atom": -1.548, "band_gap_with_spin_orbit_eV": 0.0, "states_at_fermi_level_with_spin_orbit_per_eV_per_atom": 0.16, "dimensions_of_bonding": 3, "is_polar": false, "nearest_neighbours_Å": {"Hf–Cl": 2.44, "Ag–Cl": 2.45, "Rb–Cl": 3.26}, "neighbours": {"Rb": "10 Cl at 3.26 to 3.91 Å", "Ag": "6 Cl (3 at 2.45 to 2.54, 2 at 2.87 to 2.96 and 1 at 3.33 Å) [1 more Cl at 3.50 Å]", "Hf": "6 Cl (2 at 2.44, 2 at 2.45 and 2 at 2.47 Å) [HfCl₆ octahedron]", "Cl1": "1 Hf at 2.44 Å, 1 Ag at 2.87 Å (Hf–Cl–Ag 84°) and 1 Rb at 3.26 Å", "Cl2": "2 Ag at 2.45 and 2.53 Å (85° apart) and 2 Rb at 3.46 and 3.54 Å", "Cl3": "1 Hf at 2.47 Å and 2 Ag at 2.54 and 3.33 Å", "Cl4": "1 Hf at 2.45 Å, 1 Ag at 2.96 Å (Hf–Cl–Ag 105°) and 2 Rb at 3.44 and 3.91 Å"}, "shortest_distances_of_other_pairs_Å": {"Ag–Ag": 3.37, "Ag–Hf": 3.56}, "lowest_mixture_of_other_formulas": [{"formula": "Rb2HfCl6", "space_group": "Fm-3m", "share_of_atoms": 0.375, "formation_energy_eV_per_atom": -2.362, "structure_is_by_analogy": true}, {"formula": "Ag3Cl5", "space_group": "C2/m", "share_of_atoms": 0.222, "formation_energy_eV_per_atom": -0.621, "structure_is_by_analogy": true}, {"formula": "HfCl4", "space_group": "P2/c", "share_of_atoms": 0.208, "formation_energy_eV_per_atom": -2.168, "structure_is_from": "the Materials Project"}, {"formula": "Ag3Cl4", "space_group": "P-1", "share_of_atoms": 0.194, "formation_energy_eV_per_atom": -0.66, "structure_is_by_analogy": true}], "energy_above_that_mixture_meV_per_atom": 54}, "structure": {"cell": {"a": 6.463, "b": 6.375, "c": 7.966, "alpha": 95.16, "beta": 97.99, "gamma": 84.58}, "sites": [["Rb", "1a", 0, 0, 0], ["Ag", "2i", 0.5119, 0.4598, 0.7892], ["Hf", "1f", 0.5, 0, 0.5], ["Cl", "2i", 0.19, 0.8279, 0.3676], ["Cl", "2i", 0.2159, 0.4831, -0.0309], ["Cl", "2i", 0.2841, 0.3401, 0.5175], ["Cl", "2i", 0.4289, 0.9245, 0.7822]], "relaxed_in": "r²SCAN+rVV10", "before_relaxation": {"source": "a calculated one from the Alexandria database", "space_group": "P-1", "cell": {"a": 6.632, "b": 6.702, "c": 8.799, "alpha": 93.7, "beta": 108.31, "gamma": 92.27}, "sites": [["Rb", "1a", 0, 0, 0], ["Ag", "2i", 0.3998, 0.4893, 0.7963], ["Hf", "1f", 0.5, 0, 0.5], ["Cl", "2i", 0.1582, 0.8294, 0.3573], ["Cl", "2i", 0.2259, 0.5223, 0.0052], ["Cl", "2i", 0.3162, 0.3121, 0.5239], ["Cl", "2i", 0.4661, 0.8996, 0.7592]]}}, "notes_on_the_results": {"notes": ["The crystal's relaxation moved far from the starting structure.", "Through its 6 Cl, Ag shares edges with 2 Ag and 2 Hf. Through its 6 Cl, Hf shares edges with 4 Ag. That count leaves out Rb.", "Started from a learned potential's guess instead, DFT relaxes the crystal into another form, which isn't clearly lower.", "No lower state came from starting with parallel or opposed spins.", "Its Fermi level lies about 0.4 eV below a gap of about 2.8 eV, with 1 hole between them for every 12 atoms.", "By the formula's charges, there are holes on its Ag or its anions, which r²SCAN+rVV10 may spread too far. So the real crystal may have moments or a gap, as most other salts with such holes do in our calculations."]}, "run_times": {"relaxation_and_ground_state": ["The learned potential PET-MAD, first guess at the structure, which DFT may not use (12 atoms): 11 s on 4 vCPUs (Intel Xeon).", "r²SCAN+rVV10 single point, 29 runs: from 8 s (12 atoms, 96 k-points, light settings) to 2.1 min (24 atoms, 144 k-points, spin-polarised) on 16 vCPUs (Intel Xeon), summing to 14 min.", "r²SCAN+rVV10 relaxation, 7 runs (12 atoms): from 13 s (60 k-points, spin-polarised, 2 steps) to 3.5 min (144 k-points, spin-polarised, 18 steps) on 16 vCPUs (Intel Xeon), summing to 8.4 min.", "r²SCAN+rVV10 single point with band energies (12 atoms, 144 k-points, bands at 364 k-points): 39 s on 16 vCPUs (Intel Xeon).", "r²SCAN+rVV10 single point with density of states (12 atoms, 64 k-points, 512-point k-mesh for the density of states): 20 s on 16 vCPUs (Intel Xeon).", "r²SCAN+rVV10+SOC single point with density of states (12 atoms, 64 k-points, 512-point k-mesh for the density of states): 77 s on 16 vCPUs (Intel Xeon).", "Together these used 6.7 vCPU-hours."]}}